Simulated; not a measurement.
{"formula": "BaPd2InSb", "space_group": "P4/nmm", "property": "band gap", "method": {"name": "HSE06, without phonons or spin–orbit coupling, but for the values that name the coupling", "program": "dft", "known_error": "In our tests HSE06 closed several narrow gaps, of up to 0.3 eV, and an optical one of 0.75 eV. A zero can also be false where the real crystal has a lower symmetry."}, "structure": {"origin_choice": 2, "cell": {"a": 4.849, "c": 10.352}, "sites": [["Ba", "2c", 0.25, 0.25, 0.2449], ["Pd", "2a", 0.75, 0.25, 0], ["Pd", "2c", 0.25, 0.25, 0.6193], ["In", "2c", 0.25, 0.25, 0.883], ["Sb", "2b", 0.75, 0.25, 0.5]], "relaxed_in": "r²SCAN+rVV10", "starting_structure": "a calculated one from the Open Quantum Materials Database"}, "values": {"band_gap_eV": 0.0, "band_gap_with_spin_orbit_eV": 0.0}, "ground_state": {"method": "r²SCAN+rVV10", "program": "dft", "energy_above_hull_meV_per_atom": 115, "band_gap_eV": 0.0, "band_gap_with_spin_orbit_eV": 0.0, "magnetic_order": "none"}, "notes_on_the_results": {"notes": ["When HSE06 is made self-consistent with spin–orbit coupling, there is still no gap."]}, "run_times": {"this_property": ["HSE06 single point with band energies (10 atoms, 64 k-points, bands at 8 k-points): 36 s on 16 vCPUs (Intel Xeon).", "r²SCAN+SOC single point with band energies (10 atoms, 128 k-points, with a search for the band edges over many further k-points): 31 s on 16 vCPUs (Intel Xeon).", "HSE06+SOC single point with band energies (10 atoms, 64 k-points, bands at 2 k-points): 3.7 min on 32 vCPUs (Intel Xeon).", "r²SCAN single point, 2 runs (10 atoms): 17 s (75 k-points) and 29 s (384 k-points) on 4 vCPUs (Intel Xeon).", "r²SCAN single point with band energies (10 atoms, 192 k-points, bands at 121 k-points): 15 s on 16 vCPUs (Intel Xeon).", "Together these used 2.4 vCPU-hours."]}}